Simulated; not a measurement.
{"formula": "LaY3Co2", "space_group": "C2/m", "property": "electric field gradients and quadrupole couplings", "method": {"name": "r²SCAN", "program": "dft", "known_error": "In our tests on 74 crystals, none a known magnet or with a U, 83 quadrupole couplings lay typically 10% from the measured ones, but small ones can be far off, and in four salts with nearly degenerate d orbitals Fe's Mössbauer splittings were mostly 1.6 to 3 times too large."}, "notes": ["The gradients are for atoms at rest. Vzz is the tensor's principal value of largest size. A coupling is the size of eQVzz/h, for the isotope's tabulated quadrupole moment Q (Stone, IAEA, INDC(NDS)-0833, 2021). A site's number counts its element's sites in the structure's order.", "The gradients are those of the magnetic state, whose order, uneven filling of the orbitals or slight distortion can give a site a gradient or an asymmetry that the structure's symmetry forbids. Where it makes a site's atoms differ, the largest is given. An NQR line leaves out the hyperfine field of that order, which would split it.", "The remaining notes are on the crystal's structure and ground state.", "r²SCAN puts the magnetic metals Cr, Fe and Co too low in energy beside many of their compounds, so one that has been made can seem unstable, most of all where that element is among its competing phases.", "r²SCAN can give a metal moments that are too large, or that the real one lacks, and can choose the wrong order."], "caution": "Some of these results are doubtful; see the notes after them.", "values": {"sites": {"La": {"Vzz_1e21_V_per_m2": 12.8, "asymmetry": 0.79, "isotope": "139La", "quadrupole_coupling_size_MHz": 64.0, "highest_NQR_line_MHz": 12.8}, "Y1": {"Vzz_1e21_V_per_m2": 4.16, "asymmetry": 0.33}, "Y2": {"Vzz_1e21_V_per_m2": -4.64, "asymmetry": 0.5}, "Y3": {"Vzz_1e21_V_per_m2": -4.52, "asymmetry": 0.81}, "Co1": {"Vzz_1e21_V_per_m2": -1.32, "asymmetry": 0.07, "Vzz_axis": "at 54° to its shortest bond (to Co)", "isotope": "59Co", "quadrupole_coupling_size_MHz": 13.4, "highest_NQR_line_MHz": 2.87}, "Co2": {"Vzz_1e21_V_per_m2": -3.01, "asymmetry": 0.6, "Vzz_axis": "at 60° to its shortest bond (to Co)", "isotope": "59Co", "quadrupole_coupling_size_MHz": 30.6, "highest_NQR_line_MHz": 6.3}}}, "structure": {"cell": {"a": 17.115, "b": 3.727, "c": 12.297, "beta": 125.81}, "sites": [["La", "4i", 0.1588, 0, 0.2541], ["Y", "4i", 0.1535, 0, 0.7494], ["Y", "4i", 0.4134, 0, 0.0587], ["Y", "4i", 0.4175, 0, 0.5504], ["Co", "4i", 0.2349, 0, 0.0413], ["Co", "4i", 0.238, 0, 0.547]], "relaxed_in": "r²SCAN", "starting_structure": "a calculated one from the Alexandria database"}, "ground_state": {"method": "r²SCAN", "program": "dft", "energy_above_hull_meV_per_atom": 62, "magnetic_order": "ferrimagnetic"}, "notes_on_the_results": {"notes": ["By Löwdin's projections, Co1's d orbitals hold 7.90 electrons, and dxy + dx²−y² − (dxz + dyz)/2 − dz² is +0.04, with z along the axis of Vzz; Co2's d orbitals hold 7.91 electrons, and dxy + dx²−y² − (dxz + dyz)/2 − dz² is +0.03, with z along the axis of Vzz. These counts move charge from anions to cations, so they compare only between sites with like neighbours, and to about 0.03 electron. A positive imbalance makes Vzz more positive, but uneven p orbitals, which aren't counted, often outweigh it.", "At La, Y1, Y2 and Y3, a coarser mesh of k-points may change the gradient by up to a quarter, or by 0.04 × 10²¹ V/m² where it is small.", "Where the asymmetry is near 1, Vzz's sign and axis say little."]}, "run_times": {"this_property": ["r²SCAN single point with electric field gradients, 2 runs (12 atoms, spin-polarised): 66 s (300 k-points) and 3.5 min (735 k-points) on 16 vCPUs (AMD EPYC).", "r²SCAN single point (12 atoms, 300 k-points, spin-polarised): 97 s on 16 vCPUs (AMD EPYC).", "Together these used 99 vCPU-minutes."]}}